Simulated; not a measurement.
{"film": "amorphous InGaZnO₄ of low density (5.53 g/cm³)", "defect": "one H in an oxygen vacancy", "series": "Single H atoms in oxygen vacancies in amorphous InGaZnO₄ of low density (5.53 g/cm³), from site to site", "method": "Plane-wave PAW DFT in our DFT code, at the one k-point (¼, ¼, ¼) and at the film's own fixed lattice. r²SCAN found the structures, with the middle of a smooth cutoff at 330 eV in the searches and then at 540 eV. HSE06, DD-PBE0 and HISS are single points at those structures, at 510 eV. DD-PBE0 has 1/ε∞ = 0.292 of exact exchange, by the film's calculated ε∞, and HISS is a double range-separated hybrid. An even number of electrons was relaxed without spin, and then tested for a lower magnetic state in r²SCAN, but in the hybrids only at saddles with a narrow gap. \"HSE06, relaxed\" is no single point, but has each structure converged again in HSE06. At each charge DFT relaxed starting structures about the site, and for a full shell that stayed there a learned potential proposed more. The lowest form at the site was taken, which needn't be the lowest in the cell. Where hops were searched, it then settled, step by step, into any lower minimum that it reaches with its electrons kept, either over less than 0.2 eV or, if that minimum is no hop away, by a way no higher than its lowest hop. Values are for the settled form unless they say otherwise. Only forms with the H on metal were searched, and a hydroxyl beside trapped electrons may lie lower. Further electrons count as the defect's if a metal within 4.2 Å of the H has a good share of them, so their trap may be a new bond beside it. Some starts at −1 moved metals or an O by 1 to 3 Å to make room for one, and how fast such a form arises is unknown. The learned potential followed up only the first round of those starts, and only where that gave a new or lower form. A formation energy has the Fermi level at the conduction edge, counts O from ½O₂ and H from ½H₂ at rest, and has Kumagai and Oba's correction for a charge's images. A level (q/q′) is the Fermi level at which those charges tie. Levels are counted from the same method's conduction edge in the perfect cell, with its atoms at rest, so a negative one is in the gap and a positive one in the band. That edge is at Γ, from a 2×2×2 mesh. Electrons that spread over more than a quarter of the atoms are the band's, and give no value. Atoms' shares and charges, lengths and harmonic wavenumbers are r²SCAN's. A free energy adds the ideal gas and three modes for each atom that comes or goes, and no other change in the film's vibrations or edges. To see whether the glass itself had relaxed, each full shell's form was undone, with any missing O put back in the best of up to 25 holes. A form one hop away wasn't, and may include such a gain. It's the end of one of the lowest few hops, and others may end lower. In, Ga and Zn count as bonded to O within 2.65, 2.35 and 2.5 Å, and to H within 2.45, 2.2 and 2.25. A bond to O is broken or made if it passes that by 0.15 Å on both sides. Coordinates are in Å from the O, the vacant site, the H or the middle of two H.", "film's_making": "The film is modelled by 8 cubic, periodic and stoichiometric cells of 168 atoms, with no surface and no hydrogen of their own. A learned potential cooled each from a melt, at 10 K/ps from 1,900 to 700 K, in a swollen box that it then released, which left it less dense, with wider voids. r²SCAN relaxed the cells to zero pressure, though a cube keeps a shear stress of about 1 GPa, and aged them: it put a vacancy (neutral, and +2) or a proton at each O, or a hydride beside each metal atom, relaxed, undid that and relaxed again, and kept any form that was over 0.04 eV lower with no O–O or metal–metal bond. A wider search can still find lower ones. A sputtered or ALD film isn't made so, and its structure may differ.", "known_errors": "At 34 sites r²SCAN's search was repeated with twice the effort and another seed. Of their 60 forms, 49 kept their energy within 0.05 eV. Seven came out lower, by up to 0.4 eV (about 30% of r²SCAN's gap), and four higher, by up to 0.75. Forms in five compositions were relaxed again in cells eight times as large, in r²SCAN at the lower cutoff and with no new search. Some bare vacancies then gave their electrons to the band, and fell by 0.4 to 1.5 eV (30% of r²SCAN's gap or more), so the small cell can hold forms that a film wouldn't. They were all three neutral ones whose filled level lay within 0.3 eV of the conduction edge, three of 13 from there to 0.7, and seven of nine at +1 within 0.6, but none of 13 deeper forms. With electrons kept at the defect, 39 levels moved by 0.05 eV (root mean square; 4% of that gap), and 81 formation energies by 0.06, but 20 others, in which more than five atoms move over 0.5 Å, by 0.18 (15%). At the same structures, 16 r²SCAN levels differed in VASP by 0.04 eV, and 40 formation energies by 0.07 (root mean squares; 3 and 5% of the gap). From each method's conduction edge, 29 levels lay on average 0.57 eV higher in r²SCAN than in the RPA with G₀W₀'s edge, and 0.40 higher in HSE06 (19 and 14% of G₀W₀'s gap). DD-PBE0's and HISS's differed from the RPA's by 2 and 5% of it (root mean squares), though their gaps are 17% wider. Those tests were made before starts that rearrange the film were added at −1. With about twice the starts, that form's energy then stayed within 0.05 eV at 11 of 16 sites, fell at two, by up to 0.7 eV (about half of r²SCAN's gap), and rose at three, by up to 0.5. In cells eight times as large, 20 forms with two electrons trapped beside one H were relaxed again too. Five of the nine whose filled level lay over r²SCAN's conduction edge or within 0.3 eV of it gave them to the band, but none of 11 deeper ones. With their electrons kept, their levels moved by 0.05 eV (root mean square; 3% of r²SCAN's gap). ", "lab_check": "We found no measured thermodynamic level or formation energy of this defect in an amorphous film, so those and their trends with composition are unchecked. In crystalline ZnO, r²SCAN makes H on an O site a shallow donor, as is observed. Five of hydrogen's harmonic wavenumbers in crystalline ZnO and In₂O₃ were 5.3% from measured ones in r²SCAN (root mean square, with the stretches' anharmonicity taken out), which just misses our bar of 5%. This defect's two were 8% low and 5% high. HSE06's gap of amorphous InGaZnO₄ is 21% under measured ones, and DD-PBE0's and HISS's are 8 to 9% over.", "cell": {"atoms": "In24 Ga24 Zn24 O96", "side_Å": 13.19, "film's_density_g/cm³": 5.53}, "site": "cell 8, site 127 (In4), an O that was chosen at random, apart from its cell's others", "that_O_in_the_perfect_film": {"its_metals_(and_how_many_O_each_has)": "In at 2.13 Å (5 O), In at 2.16 Å (5 O), In at 2.22 Å (5 O), In at 2.34 Å (6 O)", "Bader_charge_e": -1.29, "electron's_potential_energy_over_the_mean_at_O_eV": -0.01, "atoms_within_3.5_Å_xyz": "O 0.00 0.00 0.00; In 1.41 1.08 1.17; In 1.59 -0.99 -1.07; In -1.61 0.44 -1.46; In -1.56 -0.55 1.66; O 0.04 1.24 -2.49; O 0.11 0.64 2.78; O -2.77 -0.72 -0.10; O 2.89 -0.36 0.60; O 1.82 2.46 -0.48; O -0.55 -2.38 1.91; O -2.16 1.48 1.86; O 0.52 -2.05 -2.44; Ga 0.61 2.89 -1.86"}, "cell's_gap_eV": {"r²SCAN": 1.25, "HSE06": 2.37, "DD-PBE0": 3.49, "HISS": 3.29, "HSE06, relaxed": 2.42}, "calculated_static_permittivity_in_the_correction": 11.0, "charges": [{"charge": "+1", "starting_structures": "26", "hydrogen_is": "H on metal", "hydrogen": [{"nearest_O_Å": 2.66, "its_metals": "In at 1.94 Å (4 O), In at 1.97 Å (4 O)", "Bader_charge_e": -0.47}], "from_the_chosen_site_Å": 0.41, "film's_change": {"furthest_move": "In by 0.32 Å"}, "atoms_within_3.5_Å_xyz": "H 0.00 0.00 0.00; In 1.29 -0.98 -1.08; In 1.15 1.04 1.23; O -0.37 1.24 -2.32; O 2.60 -0.39 0.63; O -0.28 0.66 2.72; In -2.09 -0.45 1.84; In -2.22 0.60 -1.64; O 1.44 2.45 -0.40; O -3.01 -0.45 -0.05; O 0.09 -1.99 -2.37; O -0.96 -2.23 1.93; O 1.45 -2.98 -0.23; Ga 0.22 2.95 -1.74", "H's_wavenumbers_cm⁻¹": [1129, 1075, 664], "formation_energy_eV": {"r²SCAN": 3.52, "HSE06": 3.48, "DD-PBE0": 3.97, "HISS": 4.05, "HSE06, relaxed": 3.5}, "of_which_the_images'_correction_in_r²SCAN_eV": 0.13, "a_lower_form_one_hop_away": {"hop": "from H on metal to a hydroxyl", "barrier_in_r²SCAN_eV": 0.87, "formation_energy_eV": {"r²SCAN": 2.96, "HSE06": 2.83, "DD-PBE0": 3.34, "HISS": 3.49, "HSE06, relaxed": 2.86}}, "to_add_for_a_free_energy_eV": {"for its O, against 0.2 bar of O₂": {"100 °C": -0.38}, "for its H, against 0.05 bar of H₂": {"100 °C": 0.29, "250 °C": 0.41}, "note": "Those two gases can't be in equilibrium together. In H₂, water sets a far lower potential for O, which wasn't calculated."}}, {"charge": "0", "starting_structures": "12, of which 3 gave electrons to the conduction band", "hydrogen_is": "H on metal", "hydrogen": [{"nearest_O_Å": 2.682, "its_metals": "In at 1.89 Å (4 O), In at 1.98 Å (4 O)", "Bader_charge_e": -0.46}], "trapped_electrons": {"of_the_highest_filled_level": "In with 3 O has 22% (and gains 0.37 e), In with 4 O has 14% (and gains 0.32 e)", "closest_of_those_metals": "In–In at 3.02 Å, against 3.29 in the perfect film"}, "from_the_chosen_site_Å": 0.46, "film's_change": {"furthest_move": "O by 2.16 Å", "move_over_0.5_Å": "1 O, 2 In and 2 Zn", "bonds_broken": "2 In–O and 1 Zn–O", "bonds_made": "3 In–O and 2 Zn–O"}, "trapped_electrons'_Kohn–Sham_level_eV": {"r²SCAN": -0.65, "HSE06": -1.29, "DD-PBE0": -2.29, "HISS": -1.89, "HSE06, relaxed": -1.14}, "formation_energy_eV": {"r²SCAN": 4.26, "HSE06": 4.13, "DD-PBE0": 4.17, "HISS": 4.47, "HSE06, relaxed": 4.12}}, {"charge": "−1", "starting_structures": "119, of which 50 gave electrons to the conduction band, 7 trapped their charge elsewhere in the film and 2 went to another place or bonding", "hydrogen_is": "H on metal", "hydrogen": [{"nearest_O_Å": 2.672, "its_metals": "In at 1.88 Å (4 O), In at 1.98 Å (4 O)", "Bader_charge_e": -0.45}], "trapped_electrons": {"of_the_highest_filled_level": "In with 3 O has 18% (and gains 0.54 e), In with 4 O has 16% (and gains 0.56 e)", "closest_of_those_metals": "In–In at 2.77 Å, against 3.29 in the perfect film"}, "from_the_chosen_site_Å": 0.44, "film's_change": {"furthest_move": "O by 2.29 Å", "move_over_0.5_Å": "1 O, 2 In and 2 Zn", "bonds_broken": "2 In–O and 1 Zn–O", "bonds_made": "2 In–O and 2 Zn–O"}, "atoms_within_3.5_Å_xyz": "H 0.00 0.00 0.00; In 1.27 -0.89 -1.06; In 1.07 1.10 1.26; O 2.56 -0.32 0.71; O -0.52 1.31 -2.34; O -0.37 0.72 2.71; O 1.30 2.56 -0.31; In -2.30 -0.47 1.86; In -2.55 0.80 -1.58; O -1.01 -2.19 2.04; O -3.08 -0.72 -0.07; O 0.29 -2.02 -2.42; O 1.43 -2.90 -0.13; Ga 0.11 2.95 -1.72", "H's_wavenumbers_cm⁻¹": [1267, 1080, 628], "trapped_electrons'_Kohn–Sham_level_eV": {"r²SCAN": -0.34, "HSE06": -0.97, "DD-PBE0": -1.93, "HISS": -1.48, "HSE06, relaxed": -1.03}, "formation_energy_eV": {"r²SCAN": 4.09, "HSE06": 3.67, "DD-PBE0": 3.26, "HISS": 3.68, "HSE06, relaxed": 3.63}, "of_which_the_images'_correction_in_r²SCAN_eV": 0.12, "to_add_for_a_free_energy_eV": {"for its O, against 0.2 bar of O₂": {"100 °C": -0.38}, "for its H, against 0.05 bar of H₂": {"100 °C": 0.3}, "note": "Those two gases can't be in equilibrium together. In H₂, water sets a far lower potential for O, which wasn't calculated."}}], "level_(+1/−1)_from_the_conduction_edge_eV": {"r²SCAN": 0.28, "HSE06": 0.09, "DD-PBE0": -0.35, "HISS": -0.18, "HSE06, relaxed": 0.07}, "that_level_with_the_lower_forms_one_hop_away_eV": {"r²SCAN": 0.57, "HSE06": 0.42, "DD-PBE0": -0.04, "HISS": 0.09, "HSE06, relaxed": 0.39}, "stable_charge_at_the_conduction_edge,_before_any_hop": {"r²SCAN": "+1", "HSE06": "+1", "DD-PBE0": "−1", "HISS": "−1", "HSE06, relaxed": "+1"}, "those_methods_agree_on_it": false, "formation_energy_of_this_site's_vacancy_with_no_H,_before_any_settling_elsewhere,_by_charge_eV": {"+2": {"r²SCAN": 4.44, "HSE06": 4.62, "DD-PBE0": 5.61, "HISS": 5.66, "HSE06, relaxed": 4.66}, "0": {"r²SCAN": 3.65, "HSE06": 3.37, "DD-PBE0": 3.45, "HISS": 3.79, "HSE06, relaxed": 3.36}}, "energy_of_filling_it_from_H₂,_for_each_H,_with_electrons_at_the_conduction_edge_eV": {"from charge 0 to +1": {"r²SCAN": -0.13, "HSE06": 0.11, "DD-PBE0": 0.51, "HISS": 0.25, "HSE06, relaxed": 0.14}, "from charge +2 to +1": {"r²SCAN": -0.92, "HSE06": -1.14, "DD-PBE0": -1.65, "HISS": -1.61, "HSE06, relaxed": -1.15}}, "notes": ["At charge 0, the program warns of unconfirmed_state in HSE06, DD-PBE0 and HISS.", "At charge −1, the film doesn't go back once the defect is undone, but in r²SCAN stays 0.78 eV over where it began.", "In HISS, the other charge is the stable one after that hop."], "note_on_the_runs": "A run of rough relaxations has up to four, with the time of all and the steps of the longest.", "run_times": ["rough r²SCAN relaxations of a search, in our DFT code, 14 runs (168 atoms): 42 to 348 s each on 8 vCPUs (AMD EPYC).", "relaxations with a learned potential, and not DFT, 2 runs (168 atoms): 5 to 6 s each on one shared H100.", "rough r²SCAN relaxations of a search, in our DFT code, 66 runs (168 atoms): 155 to 4,980 s each on 4 vCPUs (AMD EPYC, AMD EPYC 9755, Intel Xeon).", "r²SCAN relaxation and single point, in our DFT code, 6 runs (168 atoms): 220 to 1,370 s each on 8 vCPUs (AMD EPYC, AMD EPYC 9755, Intel Xeon).", "single points in HSE06, DD-PBE0, HISS, with the search for lower states, in our DFT code, 3 runs (168 atoms): 41 to 243 s each on one H100.", "HSE06 relaxation and single point, in our DFT code, 3 runs (168 atoms): 24 to 75 s each on one H100.", "single points in HSE06, DD-PBE0, HISS, with the search for lower states, in our DFT code, 2 runs (168 atoms): 63 to 68 s each on one H200.", "HSE06 relaxation and single point, in our DFT code, 2 runs (168 atoms): 25 to 33 s each on one H200.", "r²SCAN force constants by finite differences, in our DFT code, 3 runs (168 atoms): 241 to 333 s each on 8 vCPUs (AMD EPYC, AMD EPYC 9755).", "the molecule O₂ in each method, in our DFT code (2 atoms): 229 s on 8 vCPUs (AMD EPYC).", "the molecule H₂ in each method, in our DFT code (2 atoms): 53 s on one H200.", "single points in r²SCAN, HSE06, DD-PBE0, HISS, with the search for lower states, in our DFT code (168 atoms): 132 s on one H200.", "single points in HSE06, with the search for lower states, in our DFT code (168 atoms): 52 s on one H200."]}